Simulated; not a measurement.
{"material": "amorphous BaMgO₂ on GaN", "family": "amorphous insulators on GaN and silicon carbide", "design": {"channel": "GaN", "host": "Mg", "guest": "Ba", "share": 0.5, "nitrogen": 0}, "what": "one periodic stack of amorphous BaMgO₂ and GaN(0001), with two interfaces", "formula": "Ba28Ga120Mg28H18N120O65", "method": "Quenched from the melt with the learned potential PET-MAD, and partly relaxed in r²SCAN with the channel's inner planes held. The barriers use this stack's line-up, HSE06 edges for the channel, and dielectric-dependent PBE0 edges for the vibrating glass. The channel is two mirrored halves, whose backs are capped with hydrogen and face each other across a gap.", "check_against_measurements": {"summary": "Barriers for holes were compared with 18 photoemission values from three groups, mostly of simple oxides on GaN. A change of insulator within one group's values was 0.63 eV off, against 1.03 eV for predicting no change, but among the metal oxides alone it was hardly better than predicting no change. Barriers for electrons failed the same check (1.6 eV off, no better than no change), and oxynitrides, the interface's own dipole and the other properties are unchecked.", "properties": {"barrier for holes": {"bar": "missed, with an error in a change of 0.63 eV, where 0.5 was allowed and predicting no change gives 1.03", "least_change_taken_as_resolved": "0.65 eV"}}, "failed": {"barrier for electrons": "an error in a change of 1.63 eV, against a bar of 0.50 and 1.60 for predicting no change"}}, "known_limit": "Against 12 measured cases on GaN and SiC, ten of this method's conduction edges were within about 0.8 eV, as often high as low. MgO's was about 3 eV too low, and that of an oxide of Al and Ti 1.5 eV too high. So a change in the barrier for electrons between insulators was no better than predicting none.", "caveats": ["By our own rule, a cell is partly crystallised if its cations' strongest Bragg peak is over half a perfect crystal's. Glassy ones have 0.15 to 0.4 of it, and some lie between.", "The hybrid's gaps of these glasses can miss those of real films by about 2 eV either way. Silica's is 9.9 eV against a measured 8.9 (Afanas'ev and Stesmans, 2000), and MgO's barriers on GaN are 2.3 eV for holes and 0.1 for electrons, against a measured 1.2 and 2.8 (Supardan and colleagues, 2019)."], "against_photoemission": "This very pair wasn't compared. In the check's MgO on GaN, the insulator's conduction edge over the channel's valence edge is 2.91 eV below one group's measured value, and the barrier for holes is 1.12 eV above one group's measured value. This design may miss by another amount.", "quench_ps": 13.8, "partly_crystallised": false, "strongest_bragg_peak_of_the_cations": 0.288, "barriers_ev": {"electrons": 2.388, "holes": -0.852}, "r2scan_gap_at_one_k_point_ev": 0.244, "largest_force_left_ev_angstrom": 0.635, "structure_from_learned_potential": {"lattice_angstrom": [[9.567, 5.524, 0.0], [-9.567, 5.524, 0.0], [0.0, 0.0, 52.357]], "sites_fractional": [["Ga", 0.0106, 0.5014, 0.5361], ["Ga", 0.1725, 0.84, 0.5404], ["Ga", 0.9987, 0.9968, 0.5299], ["Ga", 0.1584, 0.3241, 0.538], ["Ga", 0.3343, 0.6695, 0.5279], ["Ga", 0.3401, 0.1693, 0.537], ["Ga", 0.4912, 0.5043, 0.5371], ["Ga", 0.672, 0.8289, 0.5363], ["Ga", 0.4999, 0.0006, 0.5375], ["Ga", 0.6662, 0.3362, 0.527], ["Ga", 0.827, 0.6559, 0.5384], ["Ga", 0.831, 0.1673, 0.5362], ["N", 0.1687, 0.6754, 0.5234], ["N", 0.3347, 0.0002, 0.5241], ["N", 0.1688, 0.1648, 0.5244], ["N", 0.3223, 0.4942, 0.523], ["N", 0.5059, 0.8355, 0.5238], ["N", 0.5, 0.3416, 0.5231], ["N", 0.6648, 0.6612, 0.5236], ["N", 0.8332, 0.001, 0.5232], ["N", 0.6641, 0.1659, 0.523], ["N", 0.8412, 0.4995, 0.5234], ["N", 0.9974, 0.8269, 0.5259], ["N", 0.9985, 0.3293, 0.5234], ["Ga", 0.165, 0.6684, 0.4857], ["Ga", 0.3331, 0.9993, 0.4871], ["Ga", 0.1685, 0.1682, 0.4861], ["Ga", 0.3319, 0.4972, 0.4855], ["Ga", 0.5031, 0.836, 0.4857], ["Ga", 0.4973, 0.3344, 0.4854], ["Ga", 0.6665, 0.6656, 0.4867], ["Ga", 0.8321, 0.0002, 0.4856], ["Ga", 0.6663, 0.1641, 0.4854], ["Ga", 0.8369, 0.5026, 0.4856], ["Ga", 0.0001, 0.8304, 0.4868], ["Ga", 0.0001, 0.3328, 0.4865], ["N", 0.0, 0.5, 0.4741], ["N", 0.1667, 0.8333, 0.4741], ["N", 0.0, 0.0, 0.4741], ["N", 0.1667, 0.3333, 0.4741], ["N", 0.3333, 0.6667, 0.4741], ["N", 0.3333, 0.1667, 0.4741], ["N", 0.5, 0.5, 0.4741], ["N", 0.6667, 0.8333, 0.4741], ["N", 0.5, 0.0, 0.4741], ["N", 0.6667, 0.3333, 0.4741], ["N", 0.8333, 0.6667, 0.4741], ["N", 0.8333, 0.1667, 0.4741], ["Ga", 0.0, 0.5, 0.4367], ["Ga", 0.1667, 0.8333, 0.4367], ["Ga", 0.0, 0.0, 0.4367], ["Ga", 0.1667, 0.3333, 0.4367], ["Ga", 0.3333, 0.6667, 0.4367], ["Ga", 0.3333, 0.1667, 0.4367], ["Ga", 0.5, 0.5, 0.4367], ["Ga", 0.6667, 0.8333, 0.4367], ["Ga", 0.5, 0.0, 0.4367], ["Ga", 0.6667, 0.3333, 0.4367], ["Ga", 0.8333, 0.6667, 0.4367], ["Ga", 0.8333, 0.1667, 0.4367], ["N", 0.1667, 0.6667, 0.4245], ["N", 0.3333, 1.0, 0.4245], ["N", 0.1667, 0.1667, 0.4245], ["N", 0.3333, 0.5, 0.4245], ["N", 0.5, 0.8333, 0.4245], ["N", 0.5, 0.3333, 0.4245], ["N", 0.6667, 0.6667, 0.4245], ["N", 0.8333, 1.0, 0.4245], ["N", 0.6667, 0.1667, 0.4245], ["N", 0.8333, 0.5, 0.4245], ["N", 0.0, 0.8333, 0.4245], ["N", 1.0, 0.3333, 0.4245], ["Ga", 0.1667, 0.6667, 0.3871], ["Ga", 0.3333, 1.0, 0.3871], ["Ga", 0.1667, 0.1667, 0.3871], ["Ga", 0.3333, 0.5, 0.3871], ["Ga", 0.5, 0.8333, 0.3871], ["Ga", 0.5, 0.3333, 0.3871], ["Ga", 0.6667, 0.6667, 0.3871], ["Ga", 0.8333, 1.0, 0.3871], ["Ga", 0.6667, 0.1667, 0.3871], ["Ga", 0.8333, 0.5, 0.3871], ["Ga", 0.0, 0.8333, 0.3871], ["Ga", 1.0, 0.3333, 0.3871], ["N", 0.0, 0.5, 0.3749], ["N", 0.1667, 0.8333, 0.3749], ["N", 0.0, 0.0, 0.3749], ["N", 0.1667, 0.3333, 0.3749], ["N", 0.3333, 0.6667, 0.3749], ["N", 0.3333, 0.1667, 0.3749], ["N", 0.5, 0.5, 0.3749], ["N", 0.6667, 0.8333, 0.3749], ["N", 0.5, 0.0, 0.3749], ["N", 0.6667, 0.3333, 0.3749], ["N", 0.8333, 0.6667, 0.3749], ["N", 0.8333, 0.1667, 0.3749], ["Ga", 0.0, 0.5, 0.3375], ["Ga", 0.1667, 0.8333, 0.3375], ["Ga", 0.0, 0.0, 0.3375], ["Ga", 0.1667, 0.3333, 0.3375], ["Ga", 0.3333, 0.6667, 0.3375], ["Ga", 0.3333, 0.1667, 0.3375], ["Ga", 0.5, 0.5, 0.3375], ["Ga", 0.6667, 0.8333, 0.3375], ["Ga", 0.5, 0.0, 0.3375], ["Ga", 0.6667, 0.3333, 0.3375], ["Ga", 0.8333, 0.6667, 0.3375], ["Ga", 0.8333, 0.1667, 0.3375], ["N", 0.1667, 0.6667, 0.3252], ["N", 0.3333, 1.0, 0.3252], ["N", 0.1667, 0.1667, 0.3252], ["N", 0.3333, 0.5, 0.3252], ["N", 0.5, 0.8333, 0.3252], ["N", 0.5, 0.3333, 0.3252], ["N", 0.6667, 0.6667, 0.3252], ["N", 0.8333, 1.0, 0.3252], ["N", 0.6667, 0.1667, 0.3252], ["N", 0.8333, 0.5, 0.3252], ["N", 0.0, 0.8333, 0.3252], ["N", 1.0, 0.3333, 0.3252], ["H", 0.3333, 1.0, 0.3058], ["H", 0.1667, 0.1667, 0.3058], ["H", 0.3333, 0.5, 0.3058], ["H", 0.5, 0.8333, 0.3058], ["H", 0.6667, 0.6667, 0.3058], ["H", 0.6667, 0.1667, 0.3058], ["H", 0.8333, 0.5, 0.3058], ["H", 0.0, 0.8333, 0.3058], ["H", 1.0, 0.3333, 0.3058], ["Ga", 0.0098, 0.4945, 0.0008], ["Ga", 0.1636, 0.8293, 0.9986], ["Ga", 0.9987, 0.9986, 0.9996], ["Ga", 0.1709, 0.3352, 0.0057], ["Ga", 0.3274, 0.6685, 0.0065], ["Ga", 0.3528, 0.1675, 0.0036], ["Ga", 0.5069, 0.5022, 0.9978], ["Ga", 0.6676, 0.8375, 0.9973], ["Ga", 0.5021, 0.0165, 0.001], ["Ga", 0.6554, 0.3167, 0.0008], ["Ga", 0.8377, 0.6661, 0.9953], ["Ga", 0.8391, 0.1678, 0.9997], ["N", 0.1632, 0.6684, 0.0144], ["N", 0.3269, 0.9919, 0.0134], ["N", 0.1773, 0.1683, 0.0104], ["N", 0.3384, 0.5046, 0.012], ["N", 0.4977, 0.8392, 0.0105], ["N", 0.5052, 0.3412, 0.0139], ["N", 0.6717, 0.6704, 0.0099], ["N", 0.8336, 0.9998, 0.0122], ["N", 0.6753, 0.1652, 0.0138], ["N", 0.8321, 0.4915, 0.0087], ["N", 0.999, 0.8312, 0.0115], ["N", 0.0034, 0.3284, 0.0142], ["Ga", 0.1649, 0.6676, 0.0511], ["Ga", 0.3317, 0.9971, 0.0506], ["Ga", 0.1668, 0.1646, 0.0501], ["Ga", 0.3358, 0.5006, 0.0508], ["Ga", 0.5026, 0.8362, 0.0497], ["Ga", 0.5015, 0.3355, 0.0507], ["Ga", 0.6689, 0.6681, 0.0481], ["Ga", 0.833, 0.9999, 0.0492], ["Ga", 0.6685, 0.1669, 0.0506], ["Ga", 0.8328, 0.4999, 0.0483], ["Ga", 0.9992, 0.8321, 0.0488], ["Ga", 0.9983, 0.3323, 0.051], ["N", 0.0, 0.5, 0.0618], ["N", 0.1667, 0.8333, 0.0618], ["N", 0.0, 0.0, 0.0618], ["N", 0.1667, 0.3333, 0.0618], ["N", 0.3333, 0.6667, 0.0618], ["N", 0.3333, 0.1667, 0.0618], ["N", 0.5, 0.5, 0.0618], ["N", 0.6667, 0.8333, 0.0618], ["N", 0.5, 0.0, 0.0618], ["N", 0.6667, 0.3333, 0.0618], ["N", 0.8333, 0.6667, 0.0618], ["N", 0.8333, 0.1667, 0.0618], ["Ga", 0.0, 0.5, 0.0992], ["Ga", 0.1667, 0.8333, 0.0992], ["Ga", 0.0, 0.0, 0.0992], ["Ga", 0.1667, 0.3333, 0.0992], ["Ga", 0.3333, 0.6667, 0.0992], ["Ga", 0.3333, 0.1667, 0.0992], ["Ga", 0.5, 0.5, 0.0992], ["Ga", 0.6667, 0.8333, 0.0992], ["Ga", 0.5, 0.0, 0.0992], ["Ga", 0.6667, 0.3333, 0.0992], ["Ga", 0.8333, 0.6667, 0.0992], ["Ga", 0.8333, 0.1667, 0.0992], ["N", 0.1667, 0.6667, 0.1114], ["N", 0.3333, 1.0, 0.1114], ["N", 0.1667, 0.1667, 0.1114], ["N", 0.3333, 0.5, 0.1114], ["N", 0.5, 0.8333, 0.1114], ["N", 0.5, 0.3333, 0.1114], ["N", 0.6667, 0.6667, 0.1114], ["N", 0.8333, 1.0, 0.1114], ["N", 0.6667, 0.1667, 0.1114], ["N", 0.8333, 0.5, 0.1114], ["N", 0.0, 0.8333, 0.1114], ["N", 1.0, 0.3333, 0.1114], ["Ga", 0.1667, 0.6667, 0.1488], ["Ga", 0.3333, 1.0, 0.1488], ["Ga", 0.1667, 0.1667, 0.1488], ["Ga", 0.3333, 0.5, 0.1488], ["Ga", 0.5, 0.8333, 0.1488], ["Ga", 0.5, 0.3333, 0.1488], ["Ga", 0.6667, 0.6667, 0.1488], ["Ga", 0.8333, 1.0, 0.1488], ["Ga", 0.6667, 0.1667, 0.1488], ["Ga", 0.8333, 0.5, 0.1488], ["Ga", 0.0, 0.8333, 0.1488], ["Ga", 1.0, 0.3333, 0.1488], ["N", 0.0, 0.5, 0.161], ["N", 0.1667, 0.8333, 0.161], ["N", 0.0, 0.0, 0.161], ["N", 0.1667, 0.3333, 0.161], ["N", 0.3333, 0.6667, 0.161], ["N", 0.3333, 0.1667, 0.161], ["N", 0.5, 0.5, 0.161], ["N", 0.6667, 0.8333, 0.161], ["N", 0.5, 0.0, 0.161], ["N", 0.6667, 0.3333, 0.161], ["N", 0.8333, 0.6667, 0.161], ["N", 0.8333, 0.1667, 0.161], ["Ga", 0.0, 0.5, 0.1984], ["Ga", 0.1667, 0.8333, 0.1984], ["Ga", 0.0, 0.0, 0.1984], ["Ga", 0.1667, 0.3333, 0.1984], ["Ga", 0.3333, 0.6667, 0.1984], ["Ga", 0.3333, 0.1667, 0.1984], ["Ga", 0.5, 0.5, 0.1984], ["Ga", 0.6667, 0.8333, 0.1984], ["Ga", 0.5, 0.0, 0.1984], ["Ga", 0.6667, 0.3333, 0.1984], ["Ga", 0.8333, 0.6667, 0.1984], ["Ga", 0.8333, 0.1667, 0.1984], ["N", 0.1667, 0.6667, 0.2106], ["N", 0.3333, 1.0, 0.2106], ["N", 0.1667, 0.1667, 0.2106], ["N", 0.3333, 0.5, 0.2106], ["N", 0.5, 0.8333, 0.2106], ["N", 0.5, 0.3333, 0.2106], ["N", 0.6667, 0.6667, 0.2106], ["N", 0.8333, 1.0, 0.2106], ["N", 0.6667, 0.1667, 0.2106], ["N", 0.8333, 0.5, 0.2106], ["N", 0.0, 0.8333, 0.2106], ["N", 1.0, 0.3333, 0.2106], ["H", 0.3333, 1.0, 0.2301], ["H", 0.1667, 0.1667, 0.2301], ["H", 0.3333, 0.5, 0.2301], ["H", 0.5, 0.8333, 0.2301], ["H", 0.6667, 0.6667, 0.2301], ["H", 0.6667, 0.1667, 0.2301], ["H", 0.8333, 0.5, 0.2301], ["H", 0.0, 0.8333, 0.2301], ["H", 1.0, 0.3333, 0.2301], ["O", 0.1912, 0.8606, 0.5749], ["Mg", 0.6478, 0.6444, 0.5851], ["O", 0.6841, 0.3041, 0.8978], ["O", 0.627, 0.4993, 0.72], ["O", 0.8539, 0.1926, 0.9651], ["O", 0.6597, 0.9343, 0.7835], ["Ba", 0.8673, 0.8803, 0.6289], ["O", 0.0896, 0.2819, 0.828], ["O", 0.1027, 0.9851, 0.919], ["O", 0.1611, 0.8136, 0.9638], ["Ba", 0.3251, 0.2296, 0.9428], ["O", 0.289, 0.975, 0.8671], ["Ba", 0.2974, 0.4217, 0.8816], ["O", 0.9792, 0.526, 0.7451], ["O", 0.5039, 0.8675, 0.6728], ["Ba", 0.6759, 0.5103, 0.6672], ["Ba", 0.6824, 0.3274, 0.5931], ["Mg", 0.3683, 0.0301, 0.5877], ["Ba", 0.6597, 0.1463, 0.9288], ["Ba", 0.3061, 0.1448, 0.666], ["Ba", 0.8699, 0.8695, 0.7958], ["Mg", 0.5844, 0.7667, 0.7611], ["O", 0.7817, 0.1087, 0.6891], ["O", 0.5598, 0.2306, 0.6828], ["Mg", 0.5131, 0.2829, 0.7226], ["O", 0.0674, 0.5109, 0.5691], ["O", 0.9789, 0.7407, 0.6544], ["O", 0.7342, 0.771, 0.6749], ["O", 0.8967, 0.3593, 0.6163], ["Ba", 0.346, 0.4508, 0.7087], ["Mg", 0.8825, 0.4358, 0.8916], ["O", 0.291, 0.5992, 0.8501], ["O", 0.6215, 0.5616, 0.6187], ["O", 0.5188, 0.6034, 0.9064], ["Mg", 0.7988, 0.4768, 0.7283], ["Mg", 0.9694, 0.1264, 0.6927], ["Mg", 0.015, 0.3536, 0.9438], ["Ba", 0.6879, 0.5256, 0.9178], ["Ba", 0.1528, 0.0572, 0.7434], ["O", 0.8737, 0.6026, 0.8783], ["O", 0.5076, 0.1658, 0.9774], ["O", 0.9303, 0.7205, 0.7103], ["Ba", 0.0878, 0.367, 0.6513], ["O", 0.6543, 0.8624, 0.9632], ["Mg", 0.7659, 0.7484, 0.7235], ["O", 0.0807, 0.3253, 0.7026], ["O", 0.6781, 0.2594, 0.7336], ["Mg", 0.0321, 0.8721, 0.9488], ["Ba", 0.4267, 0.6445, 0.942], ["Ba", 0.4023, 0.8685, 0.7146], ["Mg", 0.0355, 0.4634, 0.7142], ["Ba", 0.7997, 0.5307, 0.8281], ["Mg", 0.0742, 0.714, 0.7316], ["Ba", 0.2661, 0.338, 0.7917], ["Mg", 0.6778, 0.8983, 0.6902], ["O", 0.2212, 0.8653, 0.7495], ["Ba", 0.476, 0.6872, 0.6412], ["O", 0.1624, 0.6589, 0.7021], ["Ba", 0.5343, 0.8097, 0.8323], ["O", 0.0987, 0.5088, 0.9704], ["O", 0.3417, 0.3979, 0.6581], ["Ba", 0.053, 0.6505, 0.6088], ["Mg", 0.0992, 0.4486, 0.8411], ["O", 0.6667, 0.2754, 0.8178], ["Ba", 0.8157, 0.0981, 0.7454], ["Mg", 0.9392, 0.8611, 0.6836], ["Mg", 0.7284, 0.2483, 0.698], ["Mg", 0.2392, 0.9818, 0.8304], ["Ba", 0.3717, 0.3396, 0.6083], ["O", 0.1524, 0.3201, 0.5732], ["O", 0.0404, 0.9263, 0.8338], ["O", 0.703, 0.7147, 0.8308], ["Mg", 0.9802, 0.3227, 0.5865], ["O", 0.0186, 0.1359, 0.7734], ["Mg", 0.021, 0.6142, 0.9519], ["O", 0.3333, 0.8993, 0.8126], ["O", 0.4537, 0.5381, 0.5702], ["Mg", 0.8313, 0.0136, 0.9504], ["O", 0.3187, 0.2126, 0.7105], ["Ba", 0.4931, 0.1346, 0.7852], ["O", 0.7246, 0.6985, 0.7604], ["O", 0.4883, 0.476, 0.9639], ["Mg", 0.6725, 0.9788, 0.5854], ["O", 0.3064, 0.182, 0.8249], ["O", 0.4468, 0.308, 0.7602], ["O", 0.7687, 0.029, 0.8516], ["O", 0.7875, 0.5986, 0.5713], ["O", 0.0757, 0.129, 0.8769], ["O", 0.0239, 0.052, 0.6633], ["O", 0.4522, 0.1487, 0.6187], ["O", 0.3854, 0.1942, 0.5701], ["Mg", 0.9065, 0.1652, 0.8753], ["Mg", 0.5575, 0.5118, 0.7559], ["Ba", 0.8369, 0.183, 0.8124], ["Ba", 0.206, 0.6852, 0.7865], ["O", 0.9895, 0.0034, 0.9652], ["O", 0.8756, 0.6731, 0.9606], ["O", 0.6169, 0.8296, 0.7252], ["O", 0.4179, 0.5794, 0.7628], ["O", 0.6717, 0.9264, 0.62], ["Ba", 0.8449, 0.8339, 0.8689], ["Ba", 0.6218, 0.088, 0.6467], ["Ba", 0.516, 0.202, 0.8598], ["O", 0.1576, 0.3146, 0.9304], ["Mg", 0.2136, 0.0621, 0.8883], ["O", 0.943, 0.4665, 0.9273], ["O", 0.0343, 0.5578, 0.8218], ["O", 0.8529, 0.0872, 0.9148], ["O", 0.5173, 0.0034, 0.5721], ["Ba", 0.1518, 0.7176, 0.8645], ["O", 0.9842, 0.3678, 0.872], ["O", 0.92, 0.9657, 0.7151], ["Mg", 0.0025, 0.6441, 0.683], ["O", 0.7006, 0.8314, 0.5704], ["Mg", 0.2592, 0.5223, 0.5812], ["Mg", 0.1182, 0.1326, 0.8398], ["Mg", 0.0459, 0.1279, 0.9141], ["O", 0.8185, 0.1662, 0.5708], ["O", 0.3736, 0.2442, 0.8984], ["O", 0.2359, 0.5574, 0.6159], ["O", 0.8743, 0.4454, 0.6922]]}, "structure_after_r2scan": {"lattice_angstrom": [[9.567, 5.524, 0.0], [-9.567, 5.524, 0.0], [0.0, 0.0, 52.357]], "sites_fractional": [["Ga", 0.0113, 0.5028, 0.5368], ["Ga", 0.1716, 0.8399, 0.5406], ["Ga", 0.9978, 0.9968, 0.5309], ["Ga", 0.1575, 0.3244, 0.5384], ["Ga", 0.3343, 0.6686, 0.529], ["Ga", 0.3411, 0.1701, 0.5375], ["Ga", 0.4904, 0.5048, 0.5374], ["Ga", 0.6712, 0.8292, 0.5369], ["Ga", 0.4989, 0.9996, 0.5382], ["Ga", 0.666, 0.3376, 0.5299], ["Ga", 0.8236, 0.6547, 0.5382], ["Ga", 0.8306, 0.1676, 0.5372], ["N", 0.1694, 0.6757, 0.5234], ["N", 0.3346, 0.0008, 0.5242], ["N", 0.1685, 0.1645, 0.5246], ["N", 0.3213, 0.4935, 0.5228], ["N", 0.5052, 0.835, 0.5239], ["N", 0.5005, 0.3428, 0.5233], ["N", 0.663, 0.6622, 0.5233], ["N", 0.833, 0.0016, 0.5234], ["N", 0.6635, 0.1669, 0.5237], ["N", 0.8413, 0.4992, 0.5235], ["N", 0.9958, 0.8266, 0.5258], ["N", 0.9977, 0.3298, 0.5236], ["Ga", 0.1653, 0.6684, 0.4862], ["Ga", 0.3333, 0.9995, 0.4874], ["Ga", 0.1685, 0.1681, 0.4866], ["Ga", 0.3317, 0.4973, 0.4858], ["Ga", 0.5028, 0.8358, 0.4862], ["Ga", 0.4985, 0.3348, 0.4861], ["Ga", 0.6661, 0.6658, 0.4868], ["Ga", 0.8322, 0.0004, 0.4861], ["Ga", 0.6662, 0.1651, 0.4863], ["Ga", 0.8361, 0.5015, 0.4862], ["Ga", 0.9998, 0.8304, 0.4872], ["Ga", 0.9999, 0.3328, 0.487], ["N", 0.0, 0.5, 0.4741], ["N", 0.1667, 0.8333, 0.4741], ["N", 0.0, 0.0, 0.4741], ["N", 0.1667, 0.3333, 0.4741], ["N", 0.3333, 0.6667, 0.4741], ["N", 0.3333, 0.1667, 0.4741], ["N", 0.5, 0.5, 0.4741], ["N", 0.6667, 0.8333, 0.4741], ["N", 0.5, 0.0, 0.4741], ["N", 0.6667, 0.3333, 0.4741], ["N", 0.8333, 0.6667, 0.4741], ["N", 0.8333, 0.1667, 0.4741], ["Ga", 0.0, 0.5, 0.4367], ["Ga", 0.1667, 0.8333, 0.4367], ["Ga", 0.0, 0.0, 0.4367], ["Ga", 0.1667, 0.3333, 0.4367], ["Ga", 0.3333, 0.6667, 0.4367], ["Ga", 0.3333, 0.1667, 0.4367], ["Ga", 0.5, 0.5, 0.4367], ["Ga", 0.6667, 0.8333, 0.4367], ["Ga", 0.5, 0.0, 0.4367], ["Ga", 0.6667, 0.3333, 0.4367], ["Ga", 0.8333, 0.6667, 0.4367], ["Ga", 0.8333, 0.1667, 0.4367], ["N", 0.1667, 0.6667, 0.4245], ["N", 0.3333, 1.0, 0.4245], ["N", 0.1667, 0.1667, 0.4245], ["N", 0.3333, 0.5, 0.4245], ["N", 0.5, 0.8333, 0.4245], ["N", 0.5, 0.3333, 0.4245], ["N", 0.6667, 0.6667, 0.4245], ["N", 0.8333, 1.0, 0.4245], ["N", 0.6667, 0.1667, 0.4245], ["N", 0.8333, 0.5, 0.4245], ["N", 0.0, 0.8333, 0.4245], ["N", 1.0, 0.3333, 0.4245], ["Ga", 0.1667, 0.6667, 0.3871], ["Ga", 0.3333, 1.0, 0.3871], ["Ga", 0.1667, 0.1667, 0.3871], ["Ga", 0.3333, 0.5, 0.3871], ["Ga", 0.5, 0.8333, 0.3871], ["Ga", 0.5, 0.3333, 0.3871], ["Ga", 0.6667, 0.6667, 0.3871], ["Ga", 0.8333, 1.0, 0.3871], ["Ga", 0.6667, 0.1667, 0.3871], ["Ga", 0.8333, 0.5, 0.3871], ["Ga", 0.0, 0.8333, 0.3871], ["Ga", 1.0, 0.3333, 0.3871], ["N", 0.0, 0.5, 0.3749], ["N", 0.1667, 0.8333, 0.3749], ["N", 0.0, 0.0, 0.3749], ["N", 0.1667, 0.3333, 0.3749], ["N", 0.3333, 0.6667, 0.3749], ["N", 0.3333, 0.1667, 0.3749], ["N", 0.5, 0.5, 0.3749], ["N", 0.6667, 0.8333, 0.3749], ["N", 0.5, 0.0, 0.3749], ["N", 0.6667, 0.3333, 0.3749], ["N", 0.8333, 0.6667, 0.3749], ["N", 0.8333, 0.1667, 0.3749], ["Ga", 0.0, 0.5, 0.3375], ["Ga", 0.1667, 0.8333, 0.3375], ["Ga", 0.0, 0.0, 0.3375], ["Ga", 0.1667, 0.3333, 0.3375], ["Ga", 0.3333, 0.6667, 0.3375], ["Ga", 0.3333, 0.1667, 0.3375], ["Ga", 0.5, 0.5, 0.3375], ["Ga", 0.6667, 0.8333, 0.3375], ["Ga", 0.5, 0.0, 0.3375], ["Ga", 0.6667, 0.3333, 0.3375], ["Ga", 0.8333, 0.6667, 0.3375], ["Ga", 0.8333, 0.1667, 0.3375], ["N", 0.1667, 0.6667, 0.3252], ["N", 0.3333, 1.0, 0.3252], ["N", 0.1667, 0.1667, 0.3252], ["N", 0.3333, 0.5, 0.3252], ["N", 0.5, 0.8333, 0.3252], ["N", 0.5, 0.3333, 0.3252], ["N", 0.6667, 0.6667, 0.3252], ["N", 0.8333, 1.0, 0.3252], ["N", 0.6667, 0.1667, 0.3252], ["N", 0.8333, 0.5, 0.3252], ["N", 0.0, 0.8333, 0.3252], ["N", 1.0, 0.3333, 0.3252], ["H", 0.3333, 1.0, 0.3058], ["H", 0.1667, 0.1667, 0.3058], ["H", 0.3333, 0.5, 0.3058], ["H", 0.5, 0.8333, 0.3058], ["H", 0.6667, 0.6667, 0.3058], ["H", 0.6667, 0.1667, 0.3058], ["H", 0.8333, 0.5, 0.3058], ["H", 0.0, 0.8333, 0.3058], ["H", 1.0, 0.3333, 0.3058], ["Ga", 0.007, 0.497, 0.0018], ["Ga", 0.1658, 0.8342, 0.9992], ["Ga", 0.9939, 0.9965, 0.0003], ["Ga", 0.1653, 0.3353, 0.9977], ["Ga", 0.3159, 0.6612, 0.0028], ["Ga", 0.3409, 0.1685, 0.005], ["Ga", 0.507, 0.5024, 0.9973], ["Ga", 0.6622, 0.837, 0.9967], ["Ga", 0.5025, 0.0169, 0.0], ["Ga", 0.653, 0.312, 0.9997], ["Ga", 0.8397, 0.6666, 0.9952], ["Ga", 0.8355, 0.17, 0.0007], ["N", 0.1613, 0.6718, 0.0149], ["N", 0.3296, 0.9978, 0.0134], ["N", 0.1691, 0.1701, 0.0104], ["N", 0.3335, 0.5005, 0.0102], ["N", 0.49, 0.8348, 0.01], ["N", 0.5031, 0.3383, 0.0133], ["N", 0.672, 0.6715, 0.0096], ["N", 0.8291, 0.9992, 0.0124], ["N", 0.672, 0.1641, 0.0149], ["N", 0.8287, 0.4903, 0.009], ["N", 0.999, 0.8318, 0.012], ["N", 0.005, 0.3304, 0.0135], ["Ga", 0.1659, 0.6681, 0.051], ["Ga", 0.3324, 0.9977, 0.0503], ["Ga", 0.1655, 0.1671, 0.0493], ["Ga", 0.3337, 0.4991, 0.049], ["Ga", 0.5001, 0.8346, 0.0486], ["Ga", 0.502, 0.3357, 0.0502], ["Ga", 0.6691, 0.6686, 0.0476], ["Ga", 0.8318, 0.9996, 0.0491], ["Ga", 0.6678, 0.1667, 0.0507], ["Ga", 0.8321, 0.4993, 0.048], ["Ga", 0.9993, 0.8321, 0.0488], ["Ga", 0.0004, 0.3323, 0.0501], ["N", 0.0, 0.5, 0.0618], ["N", 0.1667, 0.8333, 0.0618], ["N", 0.0, 0.0, 0.0618], ["N", 0.1667, 0.3333, 0.0618], ["N", 0.3333, 0.6667, 0.0618], ["N", 0.3333, 0.1667, 0.0618], ["N", 0.5, 0.5, 0.0618], ["N", 0.6667, 0.8333, 0.0618], ["N", 0.5, 0.0, 0.0618], ["N", 0.6667, 0.3333, 0.0618], ["N", 0.8333, 0.6667, 0.0618], ["N", 0.8333, 0.1667, 0.0618], ["Ga", 0.0, 0.5, 0.0992], ["Ga", 0.1667, 0.8333, 0.0992], ["Ga", 0.0, 0.0, 0.0992], ["Ga", 0.1667, 0.3333, 0.0992], ["Ga", 0.3333, 0.6667, 0.0992], ["Ga", 0.3333, 0.1667, 0.0992], ["Ga", 0.5, 0.5, 0.0992], ["Ga", 0.6667, 0.8333, 0.0992], ["Ga", 0.5, 0.0, 0.0992], ["Ga", 0.6667, 0.3333, 0.0992], ["Ga", 0.8333, 0.6667, 0.0992], ["Ga", 0.8333, 0.1667, 0.0992], ["N", 0.1667, 0.6667, 0.1114], ["N", 0.3333, 1.0, 0.1114], ["N", 0.1667, 0.1667, 0.1114], ["N", 0.3333, 0.5, 0.1114], ["N", 0.5, 0.8333, 0.1114], ["N", 0.5, 0.3333, 0.1114], ["N", 0.6667, 0.6667, 0.1114], ["N", 0.8333, 1.0, 0.1114], ["N", 0.6667, 0.1667, 0.1114], ["N", 0.8333, 0.5, 0.1114], ["N", 0.0, 0.8333, 0.1114], ["N", 1.0, 0.3333, 0.1114], ["Ga", 0.1667, 0.6667, 0.1488], ["Ga", 0.3333, 1.0, 0.1488], ["Ga", 0.1667, 0.1667, 0.1488], ["Ga", 0.3333, 0.5, 0.1488], ["Ga", 0.5, 0.8333, 0.1488], ["Ga", 0.5, 0.3333, 0.1488], ["Ga", 0.6667, 0.6667, 0.1488], ["Ga", 0.8333, 1.0, 0.1488], ["Ga", 0.6667, 0.1667, 0.1488], ["Ga", 0.8333, 0.5, 0.1488], ["Ga", 0.0, 0.8333, 0.1488], ["Ga", 1.0, 0.3333, 0.1488], ["N", 0.0, 0.5, 0.161], ["N", 0.1667, 0.8333, 0.161], ["N", 0.0, 0.0, 0.161], ["N", 0.1667, 0.3333, 0.161], ["N", 0.3333, 0.6667, 0.161], ["N", 0.3333, 0.1667, 0.161], ["N", 0.5, 0.5, 0.161], ["N", 0.6667, 0.8333, 0.161], ["N", 0.5, 0.0, 0.161], ["N", 0.6667, 0.3333, 0.161], ["N", 0.8333, 0.6667, 0.161], ["N", 0.8333, 0.1667, 0.161], ["Ga", 0.0, 0.5, 0.1984], ["Ga", 0.1667, 0.8333, 0.1984], ["Ga", 0.0, 0.0, 0.1984], ["Ga", 0.1667, 0.3333, 0.1984], ["Ga", 0.3333, 0.6667, 0.1984], ["Ga", 0.3333, 0.1667, 0.1984], ["Ga", 0.5, 0.5, 0.1984], ["Ga", 0.6667, 0.8333, 0.1984], ["Ga", 0.5, 0.0, 0.1984], ["Ga", 0.6667, 0.3333, 0.1984], ["Ga", 0.8333, 0.6667, 0.1984], ["Ga", 0.8333, 0.1667, 0.1984], ["N", 0.1667, 0.6667, 0.2106], ["N", 0.3333, 1.0, 0.2106], ["N", 0.1667, 0.1667, 0.2106], ["N", 0.3333, 0.5, 0.2106], ["N", 0.5, 0.8333, 0.2106], ["N", 0.5, 0.3333, 0.2106], ["N", 0.6667, 0.6667, 0.2106], ["N", 0.8333, 1.0, 0.2106], ["N", 0.6667, 0.1667, 0.2106], ["N", 0.8333, 0.5, 0.2106], ["N", 0.0, 0.8333, 0.2106], ["N", 1.0, 0.3333, 0.2106], ["H", 0.3333, 1.0, 0.2301], ["H", 0.1667, 0.1667, 0.2301], ["H", 0.3333, 0.5, 0.2301], ["H", 0.5, 0.8333, 0.2301], ["H", 0.6667, 0.6667, 0.2301], ["H", 0.6667, 0.1667, 0.2301], ["H", 0.8333, 0.5, 0.2301], ["H", 0.0, 0.8333, 0.2301], ["H", 1.0, 0.3333, 0.2301], ["O", 0.188, 0.8628, 0.5748], ["Mg", 0.6389, 0.6399, 0.5858], ["O", 0.6931, 0.2982, 0.908], ["O", 0.6157, 0.4812, 0.724], ["O", 0.8475, 0.1995, 0.9663], ["O", 0.6312, 0.9096, 0.7874], ["Ba", 0.855, 0.8651, 0.6318], ["O", 0.0934, 0.2962, 0.8289], ["O", 0.1202, 0.0047, 0.9211], ["O", 0.1766, 0.8295, 0.9644], ["Ba", 0.3461, 0.2202, 0.9445], ["O", 0.2939, 0.9757, 0.8724], ["Ba", 0.354, 0.4329, 0.8704], ["O", 0.957, 0.5016, 0.7482], ["O", 0.4826, 0.8391, 0.6753], ["Ba", 0.6592, 0.4904, 0.6721], ["Ba", 0.6792, 0.3497, 0.6009], ["Mg", 0.3674, 0.0295, 0.5882], ["Ba", 0.6295, 0.1003, 0.9306], ["Ba", 0.2884, 0.1356, 0.6689], ["Ba", 0.8501, 0.8575, 0.8011], ["Mg", 0.5625, 0.7427, 0.7646], ["O", 0.7564, 0.0872, 0.6906], ["O", 0.5426, 0.2155, 0.6839], ["Mg", 0.4915, 0.2626, 0.7269], ["O", 0.0716, 0.5146, 0.5695], ["O", 0.9661, 0.7206, 0.6565], ["O", 0.7182, 0.7549, 0.675], ["O", 0.9042, 0.3728, 0.6176], ["Ba", 0.3268, 0.4388, 0.7138], ["Mg", 0.8801, 0.4314, 0.8949], ["O", 0.2792, 0.6033, 0.8548], ["O", 0.6103, 0.5379, 0.6179], ["O", 0.5411, 0.6192, 0.9042], ["Mg", 0.7759, 0.4443, 0.7325], ["Mg", 0.9444, 0.1087, 0.6944], ["Mg", 0.0154, 0.3578, 0.9457], ["Ba", 0.6884, 0.5209, 0.9212], ["Ba", 0.1199, 0.0234, 0.7438], ["O", 0.8564, 0.5907, 0.8822], ["O", 0.5257, 0.1636, 0.9755], ["O", 0.9232, 0.7156, 0.7133], ["Ba", 0.082, 0.3655, 0.6548], ["O", 0.6492, 0.8692, 0.963], ["Mg", 0.7533, 0.7318, 0.728], ["O", 0.0611, 0.305, 0.7051], ["O", 0.6535, 0.2303, 0.736], ["Mg", 0.0379, 0.8771, 0.9488], ["Ba", 0.4219, 0.6267, 0.9389], ["Ba", 0.3839, 0.8494, 0.7171], ["Mg", 0.0131, 0.4408, 0.717], ["Ba", 0.7869, 0.5189, 0.8324], ["Mg", 0.0556, 0.6902, 0.7351], ["Ba", 0.2469, 0.3129, 0.7915], ["Mg", 0.6605, 0.8758, 0.6932], ["O", 0.2039, 0.8441, 0.7526], ["Ba", 0.4712, 0.6676, 0.6435], ["O", 0.1437, 0.635, 0.705], ["Ba", 0.5193, 0.8146, 0.8358], ["O", 0.1136, 0.5213, 0.9727], ["O", 0.329, 0.3873, 0.6599], ["Ba", 0.0687, 0.6536, 0.6128], ["Mg", 0.0892, 0.4535, 0.8442], ["O", 0.6576, 0.2605, 0.822], ["Ba", 0.7908, 0.0701, 0.7485], ["Mg", 0.9203, 0.8449, 0.6861], ["Mg", 0.7057, 0.2267, 0.7], ["Mg", 0.2377, 0.995, 0.8364], ["Ba", 0.3539, 0.3262, 0.6099], ["O", 0.1484, 0.3172, 0.5734], ["O", 0.0358, 0.9408, 0.8397], ["O", 0.6752, 0.6985, 0.8364], ["Mg", 0.977, 0.3262, 0.5877], ["O", 0.9971, 0.1025, 0.7765], ["Mg", 0.0499, 0.6316, 0.9514], ["O", 0.3279, 0.9161, 0.8162], ["O", 0.4482, 0.5418, 0.5699], ["Mg", 0.8346, 0.0218, 0.9523], ["O", 0.301, 0.1992, 0.7144], ["Ba", 0.4972, 0.1179, 0.7863], ["O", 0.7115, 0.6853, 0.7648], ["O", 0.5047, 0.4804, 0.9634], ["Mg", 0.6705, 0.976, 0.5868], ["O", 0.3079, 0.2017, 0.8392], ["O", 0.4412, 0.29, 0.7645], ["O", 0.76, 0.0201, 0.8576], ["O", 0.7666, 0.5834, 0.5698], ["O", 0.09, 0.1661, 0.8818], ["O", 0.0076, 0.0355, 0.666], ["O", 0.43, 0.1349, 0.6204], ["O", 0.3935, 0.1975, 0.5701], ["Mg", 0.9003, 0.1649, 0.8804], ["Mg", 0.5493, 0.4937, 0.7599], ["Ba", 0.8327, 0.1788, 0.8184], ["Ba", 0.2003, 0.6936, 0.7918], ["O", 0.9774, 0.9898, 0.9662], ["O", 0.8912, 0.6728, 0.9612], ["O", 0.5939, 0.8036, 0.7283], ["O", 0.4018, 0.5501, 0.765], ["O", 0.6614, 0.9151, 0.6211], ["Ba", 0.8169, 0.8219, 0.8734], ["Ba", 0.5877, 0.0565, 0.6493], ["Ba", 0.5304, 0.193, 0.8646], ["O", 0.1613, 0.3056, 0.9456], ["Mg", 0.2221, 0.0838, 0.8888], ["O", 0.0096, 0.5027, 0.9243], ["O", 0.0297, 0.5751, 0.8267], ["O", 0.8679, 0.1051, 0.9183], ["O", 0.5099, 0.9906, 0.5724], ["Ba", 0.1363, 0.7183, 0.8706], ["O", 0.9366, 0.3478, 0.8689], ["O", 0.8874, 0.9448, 0.7167], ["Mg", 0.9858, 0.6283, 0.6863], ["O", 0.702, 0.8309, 0.5707], ["Mg", 0.2582, 0.5197, 0.582], ["Mg", 0.1076, 0.1443, 0.8448], ["Mg", 0.0638, 0.1491, 0.919], ["O", 0.8189, 0.1648, 0.5717], ["O", 0.3902, 0.2591, 0.9016], ["O", 0.2355, 0.5481, 0.6169], ["O", 0.8523, 0.4275, 0.6957]]}, "definitions": "The barrier for holes is the channel's valence edge less the insulator's, and that for electrons is the insulator's conduction edge less the channel's. By our own rule, the glass's valence edge passes over one filled level for every 20 anions, which in oxides usually puts it 0.2 to 0.7 eV under the highest, and with nitrogen can put it further. Its conduction edge passes over up to as many empty levels that are spread over fewer than ten atoms.", "run_times": ["r²SCAN and HSE06 on the channel's crystal (4 atoms): 11 s on 16 vCPUs (Intel Xeon).", "melt, quench and vibrations of the glass with PET-MAD, 6 runs (108 atoms): 1,715 to 1,792 s each on 4 vCPUs (AMD EPYC).", "r²SCAN relaxation of the glass in the DFT code, 6 runs (108 atoms): 270 to 748 s each on 16 vCPUs (AMD EPYC, Intel Xeon).", "levels of the glass in the DFT code, once with HSE06 and twice with dielectric-dependent PBE0, 6 runs (108 atoms): 452 to 704 s each on 16 vCPUs (AMD EPYC, Intel Xeon).", "melt and quench of the insulator on the channel with PET-MAD, 10 runs (289 atoms): 1,244 to 2,192 s each on 16 vCPUs (AMD EPYC).", "r²SCAN relaxation of the stack in the DFT code, 10 runs (379 atoms): 431 to 1,512 s each on 16 vCPUs (AMD EPYC, Intel Xeon)."]}